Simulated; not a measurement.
{"formula": "Ge2SiAs3", "space_group": "C2/m", "property": "spin–orbit splittings at the band edges", "method": {"name": "r²SCAN with spin–orbit coupling", "program": "dft", "known_error": "In our tests on 11 semiconductors with no atom heavier than tellurium, r²SCAN's split-off energies were typically 5% under the measured ones (in Carrier and Wei, arXiv:cond-mat/0403409), while its gaps are usually too narrow, and its spin splittings have had only one test against measurement (Sakano et al., arXiv:1205.3005)."}, "notes": ["The bands, and so the gap, were made self-consistent with spin–orbit coupling, with no atom moved.", "The crystal has an inversion, which with time reversal keeps every level twofold, so no band's spins are split.", "Coordinates of k are in the reciprocal axes of the conventional cell."], "caution": "The crystal's structure or ground state is in some doubt; see the notes after the results.", "values": {"r²SCAN_gap_without_the_coupling_eV": 0.75, "r²SCAN_gap_with_the_coupling_eV": 0.74, "valence_top_at": "near k = (0.99, 0.01, −0.36)", "conduction_bottom_at": "zone-boundary point k = (1, 0, −0.5)", "valence_spin_splitting_meV": 0, "valence_spin_splitting_coefficient_α_eV_Å": 0, "conduction_spin_splitting_meV": 0, "conduction_spin_splitting_coefficient_α_eV_Å": 0}, "structure": {"cell": {"a": 16.155, "b": 3.739, "c": 9.64, "beta": 105.27}, "sites": [["Ge", "4i", 0.1294, 0, 0.4183], ["Ge", "4i", 0.2409, 0, 0.2891], ["Si", "4i", 0.4342, 0, 0.912], ["As", "4i", 0.1491, 0, 0.043], ["As", "4i", 0.1586, 0, 0.6806], ["As", "4i", 0.4659, 0, 0.6813]], "relaxed_in": "r²SCAN+rVV10", "starting_structure": "a calculated one from the Open Quantum Materials Database"}, "ground_state": {"method": "r²SCAN+rVV10", "program": "dft", "energy_above_hull_meV_per_atom": 7, "magnetic_order": "none"}, "notes_on_the_results": {"notes": ["Without the coupling, neither edge is a threefold level that lies clear of the other bands, so no split-off energy is given.", "The remaining notes are on the crystal's structure and ground state.", "Another structure of this formula, one from OQMD in space group C2/m too but with its atoms arranged differently, lies 5 meV per atom below the crystal.", "At its size, the gap in r²SCAN+rVV10 is typically 20 to 40% too narrow, by our tests, and can be under half the real one."]}, "run_times": {"this_property": ["r²SCAN single point, 2 runs (12 atoms): 8 s (36 k-points) and 20 s (144 k-points) on 4 vCPUs (AMD EPYC).", "r²SCAN single point with band energies, 2 runs (12 atoms, 96 k-points): 8 s (bands at 140 k-points) and 8 s (bands at 48 k-points) on 16 vCPUs (AMD EPYC).", "r²SCAN single point with band energies, 2 runs (12 atoms, 96 k-points): 17 s (bands at 15 k-points) and 23 s (bands at 30 k-points) on 4 vCPUs.", "r²SCAN+SOC single point with band energies (12 atoms, 60 k-points, with a search for the band edges over many further k-points): 17 s on 16 vCPUs (AMD EPYC).", "Together these used 13 vCPU-minutes."]}}